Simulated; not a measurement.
{"formula": "ZnS", "space_group": "P6_3mc", "property": "second-order optical susceptibility", "method": {"name": "r²SCAN perturbation theory to third order, for the electrons at low frequency with the ions held", "program": "The DFT code, with our own scripts for the figures over directions", "known_error": "The error of these figures isn't known, since our tests against measurement counted no such run."}, "notes": ["The response has local fields but no excitons, and keeps r²SCAN's own gap, which is about 2.7 eV on its k-mesh, though a mesh can miss the band edges.", "The remaining notes are on the crystal's structure and ground state.", "The gap in r²SCAN is typically 20 to 30% too narrow, by our tests."], "caution": "Some of these results are doubtful; see the notes after them.", "structure": {"cell": {"a": 3.809, "c": 18.688}, "sites": [["Zn", "2a", 0, 0, 0], ["Zn", "2b", "1/3", "2/3", 0.1668], ["Zn", "2b", "1/3", "2/3", 0.8332], ["S", "2a", 0, 0, 0.1251], ["S", "2b", "1/3", "2/3", 0.2916], ["S", "2b", "1/3", "2/3", 0.9581]], "relaxed_in": "r²SCAN", "starting_structure": "a calculated one from the Materials Project"}, "values": {"powder_d_pm_per_V": null, "largest_d_with_pump_and_harmonic_polarised_alike_pm_per_V": null}, "ground_state": {"method": "r²SCAN", "program": "dft", "energy_above_hull_meV_per_atom": 0, "magnetic_order": "none"}, "notes_on_the_results": {"notes": ["This run failed a check, so its figures are only in these notes, as calculated, and aren't given as values. The program's own bound on the numerical error of its third-order response, in r²SCAN, stayed over a quarter of the largest entry on the meshes that were tried.", "d = χ⁽²⁾/2 in pm/V, with x along a and z along c: d₃₃ = +11.5, d₃₁ = −5.30, and symmetry gives the rest.", "Kurtz and Perry's root mean square over orientations, as for a powder, is 5.99 pm/V. With the pump and its harmonic polarised alike, d reaches 11.5 pm/V, along c.", "The electrons' refractive index at low frequency is 2.326 for light polarised across c and 2.344 along it. Miller's ratio, the powder's d over the cube of the mean susceptibility of 4.44, is 0.069 pm/V.", "The k-points, the basis and the real-space grids leave an error of up to about 100% of the largest entry of χ⁽²⁾. That is the program's own bound, whose part from the k-points was 2 to 25 times the true error in our tests."]}, "run_times": {"this_property": ["r²SCAN DFPT Raman tensors and χ⁽²⁾ with their ground state, 2 runs (12 atoms, 128-point k-mesh for the field's response in a reduced basis): 4.2 min (128 k-points) and 9.9 min (72 k-points) on 16 vCPUs (AMD EPYC)."]}}